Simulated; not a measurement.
{"formula": "C2H3Cl3", "space_group": "P2_1/c", "property": "Bader charges", "method": {"name": "r²SCAN+rVV10, with Bader's analysis of the density", "program": "our DFT code", "known_error": "In our tests on over 100 crystals, our DFT code's and VASP's mean charges of an element differed by 0.01 e in the median, and by about 0.3 e at most, in perchlorates, where our DFT code's match a calculation with all the electrons."}, "notes": ["Sites are numbered by element in the order of the structure's list, and are given only where an element's atoms differ by 0.05 e or more.", "A Bader charge is not an oxidation state: in a salt it's usually smaller, and in an alloy it also counts how the atoms share the space.", "Our own script averages the atoms' charges, and gives any maximum of the density on a bond between two like atoms of a non-metal or metalloid to those atoms.", "The remaining notes are on the crystal's structure and ground state.", "In a crystal of molecules, the gap in r²SCAN+rVV10 was typically 35 to 45% narrower than by G₀W₀ in our tests."], "values": {"mean_charges_e": {"C": 0.19, "H": 0.12, "Cl": -0.25}, "charges_of_unlike_sites_e": {"C1": 0.13, "C2": 0.25, "Cl1": -0.24, "Cl2": -0.23, "Cl3": -0.28}, "mean_basin_volumes_Å3": {"C": 7.7, "H": 5.7, "Cl": 28.8}}, "structure": {"cell": {"a": 5.082, "b": 8.354, "c": 11.279, "beta": 92.12}, "sites": [["C", "4e", 0.2263, 0.2438, 0.3094], ["C", "4e", 0.2649, 0.2444, 0.1775], ["H", "4e", 0.0515, 0.1766, 0.3316], ["H", "4e", 0.2136, 0.1336, 0.8415], ["H", "4e", 0.4394, 0.1901, 0.6528], ["Cl", "4e", 0.0126, 0.6554, 0.8906], ["Cl", "4e", 0.2909, 0.0478, 0.1184], ["Cl", "4e", 0.4973, 0.653, 0.114]], "relaxed_in": "r²SCAN+rVV10", "starting_structure": "a measured one from the Crystallography Open Database"}, "ground_state": {"method": "r²SCAN+rVV10", "program": "our DFT code", "energy_above_hull_meV_per_atom": 145, "magnetic_order": "none"}, "run_times": {"this_property": ["Our DFT code, r²SCAN+rVV10 single point with Bader charges (32 atoms, 96 k-points): 18 s on 16 vCPUs (AMD EPYC)."]}}